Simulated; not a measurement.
{"formula": "Ca6Sn2NCl", "space_group": "Fm-3m", "property": "band gap", "method": {"name": "HSE06, without phonons or spin–orbit coupling, but for the values that name the coupling", "program": "dft", "known_error": "In our tests on 27 semiconductors to which it gave under 1 eV, HSE06 missed the measured gap by 0.2 eV on average."}, "notes": ["The change that spin–orbit coupling makes to the gap is from HSE06 made self-consistent with it.", "In our tests on 16 gaps under 4 eV, HSE06 with the coupling was 0.2 eV narrower than measured on average, and it can be 1 eV narrower in an ionic crystal.", "The remaining notes are on the crystal's structure and ground state.", "The ground state's two gaps alone don't show whether spin–orbit coupling has inverted the bands."], "values": {"band_gap_eV": 0.5, "gap_type": "direct", "valence_top_at": "Γ", "conduction_bottom_at": "Γ", "least_direct_gap_eV": 0.5, "band_gap_with_spin_orbit_eV": 0.37, "least_direct_gap_with_spin_orbit_eV": 0.37}, "structure": {"cell": {"a": 10.089}, "sites": [["Ca", "24e", 0.2319, 0, 0], ["Sn", "8c", 0.25, 0.25, 0.25], ["N", "4a", 0, 0, 0], ["Cl", "4b", 0.5, 0.5, 0.5]], "relaxed_in": "r²SCAN+rVV10", "starting_structure": "a calculated one from the Alexandria database"}, "ground_state": {"method": "r²SCAN+rVV10", "program": "dft", "energy_above_hull_meV_per_atom": 7, "band_gap_eV": 0.29, "band_gap_with_spin_orbit_eV": 0.18, "magnetic_order": "none"}, "run_times": {"this_property": ["HSE06 single point (10 atoms, 4×4×4 k-mesh): 15 s on 16 vCPUs (Intel Xeon).", "HSE06 single point with band energies (10 atoms, 4×4×4 k-mesh, bands at 2 k-points): 22 s on 16 vCPUs (Intel Xeon).", "HSE06+SOC single point (10 atoms, 4×4×4 k-mesh): 1.9 min on 16 vCPUs (Intel Xeon).", "HSE06+SOC single point with band energies, 3 runs (10 atoms, 4×4×4 k-mesh, bands at 2 k-points): 88 s to 2.4 min each on 32 vCPUs (Intel Xeon), summing to 6.0 min.", "Together these used 3.9 vCPU-hours."]}}